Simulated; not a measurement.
{"formula": "MgRh2Ir", "space_group": "Cmmm", "property": "Mössbauer parameters", "of": {"nucleus": "193Ir"}, "method": {"name": "r²SCAN", "program": "dft", "known_error": "These runs use's own PAW data, which differ from the ground state's."}, "notes": ["Spin–orbit coupling is left out, which can move the gradients at and beside Ir. In our tests it moved some heavy elements' by next to nothing, and Bi's in Bi₂Se₃ by over half."], "caution": "The crystal's structure or ground state is in some doubt; see the notes after the results.", "structure": {"cell": {"a": 5.472, "b": 7.574, "c": 2.743}, "sites": [["Mg", "2a", 0, 0, 0], ["Rh", "4f", 0.25, 0.25, 0.5], ["Ir", "2b", 0.5, 0, 0]], "relaxed_in": "r²SCAN", "starting_structure": "a calculated one from the Alexandria database"}, "values": {"sites": {"Ir": {"isomer_shift_mm_per_s": 0.67, "quadrupole_splitting_mm_per_s": 0.89, "Vzz_1e21_V_per_m2": 5.37, "asymmetry": 0.71, "Vzz_axis": "along c (towards a neighbouring Ir)"}}}, "ground_state": {"method": "r²SCAN", "program": "dft", "energy_above_hull_meV_per_atom": 17, "magnetic_order": "none"}, "notes_on_the_results": {"notes": ["The parameters are for atoms at rest. Velocities are for the γ ray of 73 keV. The splitting has the sign of eQVzz, for the ground level's tabulated quadrupole moment Q of +751 mb (Stone, IAEA, INDC(NDS)-0833, 2021).", "By Löwdin's projections in the DFT code, Ir's d orbitals hold 7.96 electrons, and dxy + dx²−y² − (dxz + dyz)/2 − dz² is +0.25, with z along the axis of Vzz. These counts move charge from anions to cations, so they compare only between sites with like neighbours, and to about 0.03 electron. A positive imbalance makes Vzz more positive, but uneven p orbitals, which aren't counted, often outweigh it.", "The isomer shift is against Ir metal, from the density at the nucleus by a straight line that is fitted to the measured shifts of 7 sites. So few sites make the known error itself unsure, and five of them are complex ions, which we calculated in salts of our own choice.", "The remaining notes are on the crystal's structure and ground state.", "Learned potentials relaxed some other structures of this formula and put them higher, and DFT didn't calculate them, so one may still be lower."]}, "run_times": {"this_property": ["r²SCAN single point with electric field gradients (4 atoms, 18,522 k-points): 2.2 min on 4 vCPUs (Intel Xeon).", "r²SCAN single point with electric field gradients on a coarser k-mesh as a check (4 atoms, 6,750 k-points): 34 s on 4 vCPUs (Intel Xeon).", "r²SCAN single point (4 atoms, 3,456 k-points): 35 s on 4 vCPUs (AMD EPYC).", "Together these used 13 vCPU-minutes."]}}